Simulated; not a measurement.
{"step": "MoCp2Cl2* + O* → Mo(cyclo[CCHCHCHCH])CpCl2* + OH*", "covered_by": "O*, 16 in the cell, or 9.1 a nm²", "abbreviations": {"Cp": "cyclopentadienyl, C5H5"}, "face": "Mo(110)", "about": "Part of a network of reactions for the thermal atomic layer deposition of Mo on itself. The slab was cut from the crystal at rev-vdW-DF2's lattice (a = 3.149 Å), and is 6.7 Å thick, with its lowest 50% of atoms held. In rev-vdW-DF2's tests of this slab with Cl, CO and an adatom, a finer k-mesh than the energies' moved an energy of adsorption by up to 0.03 eV (1.5%), a wider cell (where the site was the same) by 0.02 eV (0.8%), and more held layers by 0.02 eV (0.9%), where the percentages are of those energies' mean size. ", "method": "Plane-wave PAW DFT in our DFT code. rev-vdW-DF2 made the structures and vibrations, from starts that learned potentials proposed, and r²SCAN+rVV10, optB88-vdW and RPBE are single points on those structures. optB88-vdW is close kin to rev-vdW-DF2, so their agreement shows little. RPBE has no dispersion, so it binds large fragments too weakly, to the slab and to each other. A star marks what is adsorbed. Energies are electronic, with no zero-point energy unless they say so. PET-MAD ran with D3 dispersion. The slab is Mo100, with its lowest 50 atoms held, in a cell of 1.75 nm² by 27.5 Å, with a dipole correction. Its k-mesh is 2×2 shifted for structures and 3×3 for energies, which are extrapolated from a Gaussian smearing of 0.2 eV. Each energy had a search for lower electronic states. rev-vdW-DF2's also tested for a magnet, and the other methods have spin only where it found one. In a bond or a structure the slab's atoms are marked (s) and the layer's (l), and z is from the slab's highest atom under the layer alone. Atoms count as bonded within 1.22 times the sum of their covalent radii plus 0.1 Å, and hollows of different stacking aren't told apart. Wavenumbers are with the slab held still, so by the reduced mass the stretch of a bond to one of its atoms is too low, by up to about half where that atom is much the lighter. The layer is held still too, so the stretch of a heavy atom's bond to one of its light atoms can be several times too low. The layer's copies are spectators, and whatever the equation names is added to them. Every structure has that same count, which stay whole on the slab but are arranged anew, and its energy is taken against the layer alone, as its own search arranged it, which needn't be the lowest way. What is added can squeeze the spectators into the rest of a small cell, which can cost more than on a wide face at this coverage. Only a metal atom that is added, bare or in a complex, may bond to spectators, and not if one of its ligands is their like. Any other bond to one counts as another species, and so as another step. Whether such a layer would form, or last at a process's temperature, isn't tested here. Each reactant and product is at its lowest found, in a cell of its own with the whole layer. But MoCp2Cl2* was sought by landing the free molecule, so a lower form may lie behind a barrier. A path may pass through such a form, and the values still count from the given one.", "the_layer_alone_in_rev-vdW-DF2": {"copies_by_their_bonds": {"O to 3 Mo": 15, "O to 4 Mo": 1}}, "search": "The learned potential PET-MAD began 18 scans and 40 guesses with the bonds half made, tried tops in 96 further arrangements of the spectators, and refined the lowest. Another search began from a low pose of MoCp2Cl2* that DFT had relaxed. DFT tried only the lowest few paths, and a lower one may exist. Moves between sites, of the spectators too, are taken to be faster than the step.", "known_errors": ["Against 15 barriers of small molecules on Ru, Rh, Ir and NiAl, derived from measurements (three are those of functionals that match molecular beams, one of them RPBE), the mean absolute error was 0.41 eV (46% of the mean size) in rev-vdW-DF2, 0.50 (55%) in r²SCAN+rVV10, 0.35 (39%) in optB88-vdW and 0.16 (18%) in RPBE. On average rev-vdW-DF2 put the 7 from the gas 0.56 eV (77%) too low, the 5 splittings on the surface 0.29 eV (31%) too low and the 3 recombinations 0.28 eV (22%) too high. In rev-vdW-DF2, 29 differences between them of over 0.2 eV (0.87 on average) were 58% off, and 86% had the right sign. So rev-vdW-DF2 missed our pass mark (0.2 eV and 25%, with differences under 50% off and 85% right in sign). RPBE met it. Trends between faces are barely tested. No measured case had a halogen, a precursor or a large ligand, or was on Mo or a silicide.", "In all 26 whole reactions that were checked against tabulated enthalpies (of metal halides, carbonyls and RuO₄), all four methods put the way from the gaseous precursor to the film too far uphill, by a mean 1.6 to 1.9 eV a molecule (47% to 57% of the mean size). Their spread doesn't show this error, and how it's shared among the steps is unknown.", "That check is of clean faces. Among spectators only two values were checked, water's binding among O on Ru and CO's barrier to burning among O on Rh (with 0.44 of a layer, against the measured 0.5), and the mean absolute error was 0.18 eV (20% of the mean size) in rev-vdW-DF2, 0.33 (37%) in r²SCAN+rVV10, 0.18 (21%) in optB88-vdW and 0.27 (30%) in RPBE. These are too few for a pass.", "A lower arrangement may exist. A fragment that is no step's reactant has seldom had such a start.", "Of 161 random states and tops on covered faces, a search twice as long from another seed found one lower by over 0.1 eV for 29 (18%), by 1.12 eV at most, and only a higher one for 25. It found one for 1 of the 2 that had none.", "In 14 random cases with no spin in the narrower cells, VASP's r²SCAN+rVV10 gave the saddles' heights over their two ends within 0.008 eV of this program's on average (1.0% of their mean size), and 0.04 eV at worst."], "outcome": "The top is a saddle that was converged on DFT's forces, with a negative curvature along its mode. DFT relaxations from its two sides gave the structures before and after it. Those could stop at 0.05 eV/Å, so either may be a shelf and no true minimum.", "top_above_the_reactants_eV": {"covered": {"rev-vdW-DF2": 1.65, "r²SCAN+rVV10": 1.63, "optB88-vdW": 1.83, "RPBE": 1.91, "range": "0.28 eV, 16% of their mean size (0.20 eV without RPBE)"}}, "rates": {"about": "By transition-state theory, at kT/h over the highest in free energy of the top and the two sides, with no tunnelling, diffusion or count of equivalent paths. Where two fragments meet, a constant is per site, and is to be multiplied by both coverages. The adsorbate's atoms vibrate harmonically on a rigid slab, with imaginary modes and those under 50 cm⁻¹ raised to that, which understates the entropy of what is loosely bound. They leave out the layer's own vibrations and the entropy of its arrangements. The products apart have no energy here, so no rise to them is counted.", "°C": [200, 300, 400], "forward": {"rev-vdW-DF2_zero_point_change_to_the_top_eV": -0.26, "rev-vdW-DF2_prefactor_over_the_top_at_300_°C_per_s": "7.0e+12", "log10_rate_constant_per_s": {"rev-vdW-DF2": [-2.1, 0.6, 2.5], "r²SCAN+rVV10": [-1.8, 0.8, 2.7], "optB88-vdW": [-4.0, -1.0, 1.2], "RPBE": [-4.8, -1.7, 0.6], "range": [3.0, 2.5, 2.1], "range_without_RPBE": [2.2, 1.8, 1.5]}}}, "in_rev-vdW-DF2": {"apart": {"MoCp2Cl2*": "Cl to 2 Mo (×2)", "O*": "O to 3 Mo"}, "along_the_path": {"before": {"eV_against_the_top_on_the_structures_mesh": -0.38, "parting_C16–H17_Å": 1.14, "forming_H17–O24_Å": 2.04, "bonded": "C to 1 Mo (×3); H to 1 Mo; C to 2 Mo (×2); Cl to 1 Mo; O to 3 Mo"}, "top": {"eV_against_the_top_on_the_structures_mesh": 0.0, "parting_C16–H17_Å": 1.4, "forming_H17–O24_Å": 1.24, "bonded": "C to 2 Mo (×4); C to 1 Mo; Cl to 1 Mo; O to 3 Mo"}, "after": {"eV_against_the_top_on_the_structures_mesh": -0.15, "parting_C16–H17_Å": 2.03, "forming_H17–O24_Å": 1.0, "bonded": "C to 2 Mo (×4); C to 1 Mo; Cl to 1 Mo; O to 3 Mo"}}, "at_the_top": {"bonds_to_the_slab_Å": {"C12–Mo(s)": [2.34, 2.56], "C14–Mo(s)": [2.39, 2.56], "C16–Mo(s)": [2.47], "C18–Mo(s)": [2.4, 2.62], "C20–Mo(s)": [2.35, 2.47], "Cl22–Mo(s)": [2.52], "O24–Mo(s)": [2.02, 2.06, 2.29]}, "own_bonds_Å": {"Mo1–C2": 2.27, "Mo1–C4": 2.26, "C2–C4": 1.44, "Mo1–C6": 2.33, "C4–C6": 1.43, "Mo1–C8": 2.37, "C6–C8": 1.42, "Mo1–C10": 2.34, "C2–C10": 1.42, "C8–C10": 1.43, "C12–C14": 1.48, "Mo1–C16": 2.07, "C14–C16": 1.47, "C16–H17": 1.4, "C16–C18": 1.45, "C12–C20": 1.5, "C18–C20": 1.47, "Mo1–Cl22": 2.45, "Mo1–Cl23": 2.3, "H17–O24": 1.24}, "bader_charge_e": -1.61, "bader_charges_e": {"Mo1": 1.46, "C2": -0.12, "C4": -0.14, "C6": -0.12, "C8": -0.1, "C10": -0.12, "C12": -0.25, "C14": -0.28, "C16": -0.47, "C18": -0.23, "C20": -0.24, "Cl22": -0.57, "Cl23": -0.51, "O24": -1.13}, "work_function_eV": {"the_layer_alone": 5.62, "with_it": 4.7}, "moment_of_the_cell_μB": 0.9, "wavenumbers_cm-1": "1118i 33 46 60 75 80 95 112 121 143 169 181 193 232 244 264 305 316 330 350 367 386 412 435 508 575 580 582 620 720 776 797 809 815 819 823 827 858 862 891 894 922 933 951 996 1000 1006 1025 1052 1062 1079 1110 1115 1188 1199 1236 1251 1262 1307 1344 1358 1410 1418 3048 3065 3065 3077 3108 3130 3144 3150 3162", "to_the_nearest_spectators_Å": ["H15–O(l) 2.24", "H7–O(l) 2.44", "H19–O(l) 2.46"], "structure_Å": "Mo1 0.00 0.00 3.89; C2 0.44 -0.99 5.89; H3 0.28 -0.42 6.80; C4 -0.56 -1.76 5.19; H5 -1.60 -1.89 5.48; C6 0.05 -2.32 4.03; H7 -0.43 -2.94 3.27; C8 1.41 -1.90 4.02; H9 2.14 -2.16 3.25; C10 1.66 -1.07 5.15; H11 2.60 -0.60 5.41; C12 2.01 2.75 1.92; H13 2.04 3.67 2.50; C14 0.84 1.85 2.00; H15 -0.12 2.22 2.36; C16 1.33 0.51 2.39; H17 0.74 -0.68 1.96; C18 2.74 0.47 2.07; H19 3.39 -0.31 2.49; C20 3.22 1.85 1.91; H21 4.13 2.19 2.41; Cl22 -1.87 0.02 2.30; Cl23 -0.91 1.76 5.07; O24 0.71 -1.51 1.04; Mo(s) 0.46 2.93 -0.10; Mo(s) 3.10 3.00 -0.14; Mo(s) 1.23 0.41 -0.08; Mo(s) 3.87 0.51 -0.06; Mo(s) -1.62 0.36 -0.18; Mo(s) 2.05 -2.25 -0.28; Mo(s) -0.79 -2.25 -0.15; O(l) -0.89 3.86 1.04; O(l) -1.04 -3.83 1.08; O(l) 5.36 -0.60 1.05"}}, "notes": ["MoCp2Cl2* is bound differently on the clean face (Mo to 1 Mo; C to 2 Mo (×2); C to 1 Mo (×3); H to 1 Mo; Cl to 2 Mo; Cl to 1 Mo), so the two faces' values are of unlike states.", "Some of the clean face's values are from a cell of another width.", "The clean face's top is no saddle."], "doubts": ["Some of these results are doubtful; see the notes after them."], "notes_on_the_results": {"doubts": ["In rev-vdW-DF2 1 of 5 starts of MoCp2Cl2* on the clean face didn't stay as they were. The lowest of those became Mo(cyclo[CCHCHCHCH])CpCl* + Cl* + H*, 3.15 eV below the given state, which may be short-lived.", "On PET-MAD 28 of 64 starts of MoCp2Cl2* on the clean face broke up, so it may split as it lands. Its state is only the lowest that stayed whole."]}, "run_times": ["a search for a fragment's layers with the learned potential PET-MAD (137 atoms): 3,365 s on 16 vCPUs (AMD EPYC).", "anneals by molecular dynamics, and relaxations with a learned potential, and not DFT (116 atoms): 121 s on one shared H100.", "relaxations with a learned potential, and not DFT (116 atoms): 2 s on one shared H100.", "rev-vdW-DF2 relaxation of a slab in our DFT code, 4 runs (116 atoms): 97 to 156 s each on 16 vCPUs (AMD EPYC).", "rev-vdW-DF2 single point on a slab in our DFT code, with a search for lower electronic states, 2 runs (116 atoms): 69 to 389 s each on 16 vCPUs (AMD EPYC).", "a search for a fragment's poses with the learned potential PET-MAD (123 atoms): 696 s on 16 vCPUs (AMD EPYC).", "a search for a step's saddles with the learned potential PET-MAD, 3 runs (124 to 140 atoms): 2,722 to 3,536 s each on 16 vCPUs (AMD EPYC, Intel Xeon).", "a search for a fragment's poses among spectators with the learned potential PET-MAD (139 atoms): 577 s on 16 vCPUs (AMD EPYC).", "rev-vdW-DF2 search for a saddle and its ends in our DFT code, with the learned potential PET-MAD choosing the steps, 2 runs (140 atoms): 4,390 to 4,910 s each on 16 vCPUs (AMD EPYC).", "a run of our DFT code that needed more memory (116 atoms): 295 s on 16 vCPUs (AMD EPYC).", "rev-vdW-DF2 single point on a slab in our DFT code, with a search for lower electronic states, 2 runs (116 to 140 atoms): 346 to 1,071 s each on 32 vCPUs (AMD EPYC, Intel Xeon).", "r²SCAN+rVV10 single point on a slab in our DFT code, with a search for lower electronic states (116 atoms): 479 s on 16 vCPUs (AMD EPYC).", "optB88-vdW single point on a slab in our DFT code, with a search for lower electronic states (116 atoms): 127 s on 16 vCPUs (AMD EPYC).", "RPBE single point on a slab in our DFT code, with a search for lower electronic states (116 atoms): 114 s on 16 vCPUs (AMD EPYC).", "r²SCAN+rVV10 single point on a slab in our DFT code, with a search for lower electronic states (140 atoms): 551 s on 32 vCPUs (AMD EPYC).", "optB88-vdW single point on a slab in our DFT code, with a search for lower electronic states (140 atoms): 817 s on 32 vCPUs (Intel Xeon).", "RPBE single point on a slab in our DFT code, with a search for lower electronic states (140 atoms): 439 s on 32 vCPUs (Intel Xeon).", "rev-vdW-DF2 force constants of an adsorbate by finite differences in our DFT code, 4 runs (140 atoms): 3,033 to 11,528 s each on 16 vCPUs (AMD EPYC, Intel Xeon)."]}